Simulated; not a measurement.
{"formula": "NaCaCuF6", "space_group": "P-31c", "property": "electric field gradients and quadrupole couplings", "method": {"name": "r²SCAN", "program": "dft", "known_error": "In our tests on 74 crystals, none a known magnet or with a U, 83 quadrupole couplings lay typically 10% from the measured ones, but small ones can be far off, and in four salts with nearly degenerate d orbitals Fe's Mössbauer splittings were mostly 1.6 to 3 times too large."}, "notes": ["The gradients are for atoms at rest. Vzz is the tensor's principal value of largest size. A coupling is the size of eQVzz/h, for the isotope's tabulated quadrupole moment Q (Stone, IAEA, INDC(NDS)-0833, 2021).", "The gradients are those of the magnetic state, whose order, uneven filling of the orbitals or slight distortion can give a site a gradient or an asymmetry that the structure's symmetry forbids. Where it makes a site's atoms differ, the largest is given. An NQR line leaves out the hyperfine field of that order, which would split it.", "The remaining notes are on the crystal's structure and ground state.", "r²SCAN can choose the wrong magnetic order, or give one to a crystal that really has none."], "caution": "The crystal's structure or ground state is in some doubt; see the notes after the results.", "values": {"sites": {"Na": {"Vzz_1e21_V_per_m2": 0.41, "asymmetry": 0.0, "isotope": "23Na", "quadrupole_coupling_size_MHz": 1.03, "highest_NQR_line_MHz": 0.513}, "Ca": {"Vzz_1e21_V_per_m2": 3.44, "asymmetry": 0.0, "isotope": "43Ca", "quadrupole_coupling_size_MHz": 3.39, "highest_NQR_line_MHz": 0.727}, "Cu": {"Vzz_1e21_V_per_m2": -0.35, "asymmetry": 0.0, "Vzz_axis": "along c", "isotope": "63Cu", "quadrupole_coupling_size_MHz": 1.87, "highest_NQR_line_MHz": 0.935}, "F": {"Vzz_1e21_V_per_m2": 12.2, "asymmetry": 0.26}}}, "structure": {"cell": {"a": 5.546, "c": 9.048}, "sites": [["Na", "2b", 0, 0, 0], ["Ca", "2c", "1/3", "2/3", 0.25], ["Cu", "2d", "2/3", "1/3", 0.25], ["F", "12i", 0.0496, 0.3817, 0.634]], "relaxed_in": "r²SCAN", "starting_structure": "a calculated one from the Alexandria database"}, "ground_state": {"method": "r²SCAN", "program": "dft", "energy_above_hull_meV_per_atom": 33, "magnetic_order": "ferromagnetic", "kind_of_order_is_decided_in_this_method": false}, "notes_on_the_results": {"notes": ["By Löwdin's projections, Cu's d orbitals hold 8.78 electrons, and dxy + dx²−y² − (dxz + dyz)/2 − dz² is −0.02, with z along the axis of Vzz. These counts move charge from anions to cations, so they compare only between sites with like neighbours, and to about 0.03 electron. A positive imbalance makes Vzz more positive, but uneven p orbitals, which aren't counted, often outweigh it.", "The remaining notes are on the crystal's structure and ground state.", "The magnetic order is undecided, since the lowest states are too close to rank with confidence.", "The gap depends on the order: in r²SCAN and on the same k-points, another state, with opposed spins and no net moment, has a gap that is 0.06 eV wider.", "Without a U, the gap in r²SCAN of a compound with moments on an open d shell can be several times too narrow."]}, "run_times": {"this_property": ["r²SCAN single point with electric field gradients (18 atoms, 196 k-points, spin-polarised): 21 s on 16 vCPUs (Intel Xeon).", "r²SCAN single point (18 atoms, 196 k-points, spin-polarised): 19 s on 16 vCPUs (Intel Xeon).", "Together these used 11 vCPU-minutes."]}}